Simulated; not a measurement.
{"formula": "VO(AsO4)", "space_group": "Pnma", "property": "vacancy", "of": {"defect": "As vacancy", "charge": 0}, "method": {"name": "r²SCAN supercell, relaxed in a fixed cell", "program": "dft", "known_error": "In 25 pure metals the vacancy's energy was 0.3 eV from the measured one on average and up to 1.1 eV off, and five vacancies other than O's in compounds with a gap were 0.2 to 1.1 eV too low; no alloy or metallic compound was checked, and of magnetic compounds only two oxides, whose O vacancies were 0.3 and 0.9 eV too high."}, "notes": ["Only the neutral defect was calculated, though in a crystal with a gap a charged one may cost less.", "The remaining notes are on the crystal's structure and ground state.", "In our tests on thirteen oxides of pentavalent V, the gap in r²SCAN was from 13% narrower than the measured one to 30% wider, and more often wider."], "caution": "Some of these results are doubtful; see the notes after them.", "structure": {"cell": {"a": 7.812, "b": 6.337, "c": 7.328}, "sites": [["V", "4c", 0.1714, 0.25, 0.2364], ["As", "4c", 0.3805, 0.25, 0.6184], ["O", "4c", 0.0632, 0.25, 0.0027], ["O", "4c", 0.2016, 0.25, 0.4871], ["O", "4c", 0.3627, 0.25, 0.1696], ["O", "8d", 0.1207, 0.5401, 0.2572]], "relaxed_in": "r²SCAN", "starting_structure": "a calculated one from the Materials Cloud three-dimensional crystals database, as copied in the data set Massive Atomic Diversity"}, "values": {"formation_energy_with_its_atom_put_in_its_element_eV": null, "element_as": null, "change_of_net_moment_muB": null}, "ground_state": {"method": "r²SCAN", "program": "dft", "energy_above_hull_meV_per_atom": 0, "magnetic_order": "none"}, "notes_on_the_results": {"notes": ["Those differ slightly, which adds to the error of any difference between the runs, and can by itself fail a check.", "Its energy isn't settled. Of the 72 atoms over 5.1 Å away, it moves 1 by more than the 0.5 Å that is allowed. The largest such move is O's 0.81 Å, so the supercell may be too small for it, or the crystal unstable. In a supercell of 112 atoms that repeats every 12.4 Å, the calculation gave 7.30 eV for the vacancy, against black As (space group Cmce, not its usual form). The vacancy is set against the supercell relaxed without it, which lies 0.03 eV under the undistorted crystal. The cell's net moment changed by 1.00 μB. A lone vacancy's energy in this crystal may be very different, so nothing here counts as a value. A learned potential (PET-OMat) gave DFT its first guess. Nine further starting structures for DFT had a new bond or two between the vacancy's anions, or one anion moved into the empty site. One of the second kind gave the lowest form. Its lead over the other forms may include the crystal's own gain."]}, "run_times": {"this_property": ["The learned potential PET-OMat, relaxations of a supercell with a vacancy (111 atoms, 1 defect position): 6.5 min on 16 vCPUs (AMD EPYC).", "r²SCAN relaxation in a fixed cell, 23 runs (4 k-points): from 62 s (111 atoms, 9 steps) to 5.1 min (111 atoms, spin-polarised, 23 steps) on 16 vCPUs (AMD EPYC), summing to 48 min.", "r²SCAN single point, 24 runs: from 28 s (111 atoms, 4 k-points, spin-polarised) to 2.6 min (111 atoms, 16 k-points, spin-polarised) on 16 vCPUs (AMD EPYC), summing to 22 min.", "r²SCAN single point, 2 runs (28 atoms): 11 s (16 k-points) and 19 s (64 k-points) on 4 vCPUs (AMD EPYC).", "r²SCAN single point, 2 runs (111 atoms, 4 k-points, spin-polarised): 3.6 to 5.5 min each on 16 vCPUs (AMD EPYC).", "Together these used 23 vCPU-hours.", "Its runs, timed or not, include those on the perfect crystal, but not any shared ones behind its element's energy."]}}